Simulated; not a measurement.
{"formula": "La2ScSb2", "space_group": "P4/mbm", "property": "magnetic ground state among collinear orders", "method": {"name": "r²SCAN+rVV10", "program": "dft", "known_error": "On metals with no moment on V to Ni or in an f shell in our tests, it told rightly whether a magnet has a net moment or is an antiferromagnet in 4 of 7, gave moments to 7 of 18 that have no magnetic order, and made weak magnets' moments several times too large. Its competing phases and elements may have used any of our builds. Put on one zero, their energies agreed within 0.13 meV per atom in nine of ten, but about one magnetic run in fifty ended in another state."}, "notes": ["The moments are spins alone, and a site's is that within a sphere whose radius is about 0.4 of its atom's shortest bond.", "The values with spin–orbit coupling rest on a further run, with no atom moved and the spins started along c. All the others leave it out.", "The polarisation is averaged over about 0.1 eV."], "caution": "Some of these results are doubtful; see the notes after them.", "values": {"magnetic_order": "ferromagnetic", "kind_of_order_is_decided_in_this_method": true, "net_moment_μB_per_formula_unit": 0.75, "magnetisation_T": 0.058, "site_moments_μB": {"La": 0.08, "Sc": 0.26}, "spin_polarisation_at_fermi_level_percent": 66, "with_spin_orbit": {"sizes_of_spin_moments_μB": {"Sc": 0.27}, "net_spin_moment_μB_per_formula_unit": 0.85}, "without_it_on_the_same_k_points": {"sizes_of_spin_moments_μB": {"Sc": 0.27}, "net_spin_moment_μB_per_formula_unit": 0.85}, "list_of_orders": [{"order": "parallel spins", "energy_meV_per_magnetic_atom": 0}, {"order": "spins opposed in half of the Sc–Sc pairs at 4.48 Å", "energy_meV_per_magnetic_atom": 9.2}, {"order": "no moments", "energy_meV_per_magnetic_atom": 14.4}]}, "structure": {"cell": {"a": 8.184, "c": 4.484}, "sites": [["La", "4g", 0.1532, 0.6532, 0], ["Sc", "2b", 0, 0, 0.5], ["Sb", "4h", 0.3448, 0.8448, 0.5]], "relaxed_in": "r²SCAN+rVV10", "starting_structure": "a calculated one from the Alexandria database"}, "ground_state": {"method": "r²SCAN+rVV10", "program": "dft", "energy_above_hull_meV_per_atom": 86}, "notes_on_the_results": {"notes": ["By their coarse meshes of k-points, the list's energies can be several meV off.", "DFT often gives a metal weak moments that the real one lacks, so this one's may not be real.", "This is the lowest state found from eight collinear starts. The list's distances and energies, per Sc, are from rougher runs with fewer k-points, on the structure relaxed from parallel spins. With the full k-points, and relaxed only where that promised a gain, the best other state, which has no moments, lies 14.1 meV per Sc higher. An order that turns over less often, as with two layers up and two down, or unevenly, as with one spin in four, lies closer to parallel spins, at +11.0 meV per Sc with the full k-points, but isn't counted as the best other state."]}}